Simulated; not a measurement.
{"formula": "CoI2", "space_group": "P-3m1", "property": "relaxed structure and ground state", "method": {"name": "optB86b-vdW", "program": "VASP 6.6.1", "in_general": "The crystal is relaxed with density functional theory in VASP, a plane-wave PAW code, using optB86b-vdW, a nonlocal van der Waals functional, with spin. DFT starts from a learned potential's guess (PET-MAD or PET-OMat) where that lies near the starting structure, and from the starting structure too where the guess goes far. A few collinear magnetic orders are tried wherever a moment survives, and the relaxation keeps the starting symmetry unless such an order lowers it. All this is at 0 K, for perfectly ordered crystals, without zero-point energy, spin–orbit coupling or a Hubbard U. VASP gives the energies, forces and stresses, and our own optimiser moves the atoms and the cell, with the stress corrected for the finite cutoff.", "caveats": ["This functional's exchange is a GGA's, which makes a magnetic insulator's gap far too narrow, or closes it. In our test rev-vdW-DF2 gave NiCl₂ 1.0 eV, where HSE06 gave 4.2.", "The ground state's runs didn't search the filling of the open d or f shell, so a state of lower energy, perhaps with a gap, may have been missed."]}, "notes": ["This functional's exchange is a GGA's, which makes a magnetic insulator's gap far too narrow, or closes it. In our test rev-vdW-DF2 gave NiCl₂ 1.0 eV, where HSE06 gave 4.2."], "values": {"volume_Å3_per_atom": 27.04, "density_g_per_cm3": 6.4, "formation_energy_eV_per_atom": -0.013, "band_gap_eV": 0.0, "magnetic_order": "antiferromagnetic", "net_spin_moment_μB_per_formula_unit": 0.0, "largest_atomic_spin_moment_μB": 1.17}, "structure": {"cell": {"a": 3.865, "c": 6.272}, "sites": [["Co", "1a", 0, 0, 0], ["I", "2d", "1/3", "2/3", 0.2318]], "relaxed_in": "optB86b-vdW", "starting_structure": "a calculated one from the Materials Project", "before_relaxation": {"space_group": "P-3m1", "cell": {"a": 3.892, "c": 6.634}, "sites": [["Co", "1a", 0, 0, 0], ["I", "2d", "1/3", "2/3", 0.2228]]}}, "measured": ["Measured at an unlisted temperature: a = 3.960 Å and c = 6.650 Å (Wyckoff, Crystal Structures, volume 1, 1963; COD 9009100). The relaxed volume is 10.2% smaller. Only the cell is compared, since that entry's coordinates are uncertain."], "notes_on_the_results": {"notes": ["Relaxed CoI₂: space group P-3m1, 3 atoms in the primitive cell, 27.04 Å³ per atom, 6.40 g/cm³", "Neighbours: Co has 6 I at 2.66 Å [CoI₆ octahedron, angles 87 to 93°]. I has 3 Co at 2.66 Å. The shortest Co–Co distance is 3.86 Å.", "The strongest bonds, judged by their lengths, form layers, and the shortest contact between those is I–I at 4.04 Å.", "Formation energy: −0.013 eV per atom, from ferromagnetic hcp Co (space group P6_3/mmc) and solid I₂ (space group Cmce).", "Magnetism: undecided, since the lowest states are too close to rank with confidence. One has a net moment of 1.0 μB per formula unit, and the results here are for another, which is antiferromagnetic, with no net moment. Spins are opposed in 2/3 of the Co–Co pairs at 3.86 Å. The spins form alternating (011) layers, 3.0 Å apart. The moments within atomic spheres, whose radii are about 0.4 of each atom's shortest bond and so grow with it, are Co ±1.17 μB.", "This is the lowest state found from 16 collinear starts. On the structure relaxed from parallel spins, rougher runs with fewer k-points give the states these energies in meV per Co, by the share of Co–Co pairs that are opposed: this order (2/3 at 3.85 Å, all at 6.22 Å and 2/3 at 6.67 Å), −0.5; parallel, 0; 2/3 at 3.85 Å, none at 6.22 Å and 1/3 at 6.67 Å, +9.0; 2/3 at 3.85 Å, none at 6.22 Å and 2/3 at 6.67 Å, +10.9. With each relaxed and with the full k-points, this state lies 4.6 meV per Co below parallel spins. The list leaves out further states, from +16.0 up.", "This order strains the crystal by up to 1.4%, which is averaged out in the structure above. Before that averaging, Co has 6 I (4 at 2.64 and 2 at 2.71 Å).", "Band gap (optB86b-vdW): none, so it is a metal. The density of states at the Fermi level, averaged over about 0.1 eV, is 1.14 per eV per atom."]}, "run_times": {"this_calculation": ["VASP, optB86b-vdW single point, 22 runs (light settings): from 12 s (3 atoms, 75 k-points, spin-polarised) to 3.4 min (12 atoms, 96 k-points, spin-polarised) on 16 vCPUs, summing to 26 min.", "The learned potential PET-OMat, finite-difference Hessian to precondition DFT's relaxation, 8 runs: from 8 s (3 atoms) to 13 s (6 atoms) on 4 vCPUs, summing to 83 s.", "VASP, optB86b-vdW relaxation, 8 runs (spin-polarised): from 56 s (3 atoms, 288 k-points, 3 steps) to 26 min (6 atoms, 120 k-points, 7 steps) on 16 vCPUs, summing to 79 min.", "VASP, optB86b-vdW single point with band energies (6 atoms, 288 k-points, bands at 214 k-points, spin-polarised): 4.8 min on 16 vCPUs (Intel Xeon).", "Together these used 29 vCPU-hours."]}}